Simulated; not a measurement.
{"formula": "C9H8O4S", "space_group": "P-1", "property": "spin–orbit splittings at the band edges", "method": {"name": "r²SCAN with spin–orbit coupling", "program": "dft", "known_error": "In our tests on 11 semiconductors with no atom heavier than tellurium, r²SCAN's split-off energies were typically 5% under the measured ones (in Carrier and Wei, arXiv:cond-mat/0403409), while its gaps are usually too narrow, and its spin splittings have had only one test against measurement (Sakano et al., arXiv:1205.3005)."}, "notes": ["The bands, and so the gap, were made self-consistent with spin–orbit coupling, with no atom moved.", "The crystal has an inversion, which with time reversal keeps every level twofold, so no band's spins are split.", "Coordinates of k are in the reciprocal axes of the conventional cell.", "The remaining notes are on the crystal's structure and ground state.", "In a crystal of molecules, the gap in r²SCAN+rVV10 was typically 35 to 45% narrower than by G₀W₀ in our tests."], "structure": {"cell": {"a": 4.93, "b": 9.193, "c": 10.487, "alpha": 69.69, "beta": 80.23, "gamma": 78.25}, "sites": [["C", "2i", 0.0872, 0.4215, 0.276], ["C", "2i", 0.0892, 0.2974, 0.7901], ["C", "2i", 0.0874, 0.7147, 0.2957], ["C", "2i", 0.0865, 0.4475, 0.8001], ["C", "2i", 0.2469, 0.9794, 0.8264], ["C", "2i", 0.2593, 0.4361, 0.3607], ["C", "2i", 0.2587, 0.584, 0.369], ["C", "2i", 0.2612, 0.4692, 0.8898], ["C", "2i", 0.3555, 0.9956, 0.6797], ["H", "2i", 0.0314, 0.9586, 0.8485], ["H", "2i", 0.0823, 0.3081, 0.2672], ["H", "2i", 0.102, 0.8265, 0.3043], ["H", "2i", 0.3718, 0.8754, 0.8904], ["H", "2i", 0.3023, 0.9407, 0.5266], ["H", "2i", 0.3931, 0.3339, 0.4188], ["H", "2i", 0.3944, 0.6006, 0.4322], ["H", "2i", 0.3697, 0.6166, 0.9539], ["O", "2i", 0.2136, 0.933, 0.6228], ["O", "2i", 0.2356, 0.6136, 0.8922], ["O", "2i", 0.4204, 0.3594, 0.9597], ["O", "2i", 0.4394, 0.9419, 0.3789], ["S", "2i", 0.307, 0.1321, 0.884]], "relaxed_in": "r²SCAN+rVV10", "starting_structure": "a measured one from the Crystallography Open Database"}, "values": {"r²SCAN_gap_without_the_coupling_eV": 2.61, "r²SCAN_gap_with_the_coupling_eV": 2.61, "valence_top_at": "zone-boundary point k = (0.5, 0, 0.5)", "conduction_bottom_at": "zone-boundary point k = (0.5, 0, 0.5)", "valence_spin_splitting_meV": 0, "valence_spin_splitting_coefficient_α_eV_Å": 0, "conduction_spin_splitting_meV": 0, "conduction_spin_splitting_coefficient_α_eV_Å": 0}, "ground_state": {"method": "r²SCAN+rVV10", "program": "dft", "energy_above_hull_meV_per_atom": 179, "magnetic_order": "none"}, "notes_on_the_results": {"notes": ["Without the coupling, neither edge is a threefold level that lies clear of the other bands, so no split-off energy is given.", "The remaining notes are on the crystal's structure and ground state.", "Its volume ends 7% smaller than in the measured structure from which it began. The calculation leaves out thermal and zero-point expansion."]}, "run_times": {"this_property": ["r²SCAN single point, 2 runs (44 atoms): 6 s (24 k-points) and 16 s (96 k-points) on 16 vCPUs (AMD EPYC).", "r²SCAN single point with band energies, 3 runs (44 atoms, 24 k-points): from 11 s (bands at 15 k-points) to 16 s (bands at 46 k-points) on 16 vCPUs, summing to 43 s.", "r²SCAN+SOC single point with band energies (44 atoms, 24 k-points, with a search for the band edges over many further k-points): 28 s on 16 vCPUs (AMD EPYC).", "Together these used 25 vCPU-minutes."]}}